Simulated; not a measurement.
{"formula": "LiFeN", "space_group": "Pnma", "property": "effective masses", "method": {"name": "r²SCAN without spin–orbit coupling or phonons, as the bare bands' conductivity masses, averaged over each edge's carriers at 300 K", "program": "The DFT code and BoltzTraP2 26.3.1", "known_error": "We have no test on magnets or on bands as narrow as its holes', whose masses depend strongly on the functional, and whose real carriers often hop as small polarons."}, "notes": ["A carrier's mass is the harmonic mean over directions.", "The distance to the next band is the least at one k-point, among the states within 0.1 eV of the edge.", "The masses are averaged over magnetic domains.", "The moments are held in their order, which a real crystal may have lost at 300 K. Another order, even of nearly the same energy, can halve or double a heavy mass.", "The remaining notes are on the crystal's structure and ground state.", "r²SCAN can choose the wrong magnetic order, or give one to a crystal that really has none."], "caution": "Some of these results are doubtful; see the notes after them.", "values": {"electron_mass_mₑ": 0.7, "electron_masses_by_direction_mₑ": {"along c": 0.4, "along a": 0.9, "along b": 1.4}, "electron_density_of_states_mass_mₑ": 1.1, "effective_density_of_conduction_states_at_300_K_per_cm3": 3e+19, "distance_to_the_next_conduction_band_of_its_spin_eV": 0.56, "hole_mass_mₑ": 3.9, "hole_masses_by_direction_mₑ": {"along b": 2.6, "along c": 3.8, "along a": 8.8}, "hole_density_of_states_mass_mₑ": 10, "effective_density_of_valence_states_at_300_K_per_cm3": 8.4e+20, "distance_to_the_next_valence_band_of_its_spin_eV": 0.0}, "structure": {"cell": {"a": 9.939, "b": 2.919, "c": 4.649}, "sites": [["Li", "4c", 0.0481, 0.25, 0.1914], ["Fe", "4c", 0.2128, 0.25, 0.7494], ["N", "4c", 0.3539, 0.25, 0.4596]], "relaxed_in": "r²SCAN", "starting_structure": "a calculated one from the Materials Project"}, "ground_state": {"method": "r²SCAN", "program": "dft", "energy_above_hull_meV_per_atom": 17, "magnetic_order": "antiferromagnetic"}, "notes_on_the_results": {"notes": ["HSE06 puts a band edge in another valley, so the masses may differ from these.", "The gap of these bands, 0.41 eV, is well under HSE06's, 0.82, but HSE06 can overstate the gaps of such compounds, so either may be the nearer.", "The real crystal may be a metal, without these band edges.", "The magnetic cell is twice as large as the crystal's primitive cell. That folds the bands, so the next band can be the same one, brought from another wavevector.", "The remaining notes are on the crystal's structure and ground state.", "The crystal's relaxation moved far from the starting structure.", "The crystal lies 17 meV per atom above another structure of this formula, one from Alexandria in space group Pmn2_1.", "In its magnetic order, a distortion strains the crystal by up to 0.8% and shifts atoms by up to 0.03 Å, which is averaged out in the structure that is given.", "Without a U, the gap in r²SCAN of a compound with moments on an open d shell can be several times too narrow."]}, "run_times": {"this_property": ["r²SCAN single point with band energies, 7 runs (24 atoms, 144 k-points, spin-polarised): from 12 s (bands at 2 k-points) to 45 s (bands at 320 k-points) on 16 vCPUs (AMD EPYC), summing to 3.6 min.", "BoltzTraP2, band interpolation and Boltzmann transport (24 atoms, 16 bands, 810 irreducible k-points): 35 s on 4 vCPUs (AMD EPYC).", "Together these used 60 vCPU-minutes."]}}